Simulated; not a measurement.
{"material": "amorphous SiO₂/largely crystalline HfO₂ with an oxide layer of 75% Mo and 25% Tc", "family": "dipole layers between amorphous silica and largely crystalline hafnia", "design": {"dopant": "Tc", "codopant": "Mo", "share": 75}, "added_cations_1e14_per_cm2": {"Mo": 5.44, "Tc": 1.81}, "method": "Learned potentials made this structure. NEP89 quenched the two films, and PET-MAD relaxed them, and then, with every mass set to 25 u, melted the middle of the stack at 5000 K, held it at 3200 K for 4.5 ps, cooled it to 1400 K in 9 ps and then to 100 K, and relaxed it. r²SCAN at 500 eV (PAW, Γ point, dipole correction) then relaxed it for up to 12 steps, towards 0.12 eV/Å. Atoms tagged 0 stayed where the potentials put them, and those tagged 2 moved as one body. The undoped stacks' and crystalline oxides' values were calculated beforehand in the DFT code, with the same PAW files. A threshold shift is the vacuum step of a blank, which is the same stack with a layer of HfO₂, less this stack's. In trials with Tc alone, no chain of bonds joined the silica to the hafnia in 8 of 11 cells. The shift of such a cell is that of two separate faces with the oxide between them, and not of a bonded gate stack.", "check_against_measurements": "This method missed its check: for six elements, differences between mean shifts were 0.32 V off, where 0.25 was allowed and predicting no change gives 0.44. That supports a large change's direction, and not its size. The other quantities are unchecked. No measured shift was compared for Mo. No measured shift was compared for Tc.", "limits": "There is no silicon channel, gate metal or fixed charge, and the layer was put at the interface by hand. The potentials have no explicit long-range electrostatics. PET-MAD's energies favour large dipoles more than r²SCAN's do, so it probably exaggerates differences between layers. The slab's free faces can set its gap. The melt's height is fixed by an assumed volume for each oxide, which the added thickness mostly repeats.", "note": "This is one small glass. Its step scatters from glass to glass by 0.6 to 1.2 V, depending on the layer, so only the mean of many is a prediction. A state's shares are as the DFT code divides it among the atoms, and another division would give other shares.", "zero_of_the_shifts": "The blank only adds HfO₂ to HfO₂, which should shift nothing, yet its vacuum step lies 0.26 ± 0.05 V from that of the stack with no layer, for an unknown cause. So the zero of these shifts is unsure by about that much, and those from the blank were mostly more negative than the measured ones.", "left_out_of_the_mean_because": "the gap was under 0.2 eV", "r2SCAN": {"vacuum_step_hafnia_less_silica_eV": -1.817, "slab_gap_eV": 0.028, "highest_filled_state_shares": {"O": 0.95, "Si": 0.04, "Hf": 0.0, "Tc": 0.01, "Mo": 0.0}, "lowest_empty_state_shares": {"O": 0.46, "Si": 0.01, "Hf": 0.02, "Tc": 0.48, "Mo": 0.04}, "threshold_shift_V": -0.038, "largest_force_left_eV_per_angstrom": 0.092, "dopants": {"Mo": {"effective_coordination_number": 4.08, "oxygen_bond_angstrom": 1.804, "share_of_its_oxygens_on_Si": 0.08, "share_of_its_oxygens_on_Hf": 0.5}, "Tc": {"effective_coordination_number": 3.94, "oxygen_bond_angstrom": 1.745, "share_of_its_oxygens_on_Si": 0.11, "share_of_its_oxygens_on_Hf": 0.22}}, "Si_O_Si_bridges": 44, "oxygens_on_one_Si": 8, "O_O_bonds": 0}, "structure_from_the_learned_potentials": {"cell_angstrom": [10.5, 10.5, 31.0], "elements": "O O O O O O O O O O Si O O Si O Si O Si Si Si O O Si O Si Si O O O O O O O O O Si Si Si Si O O O O Si Si Si Si O O O O O O Si O Si Si Si O Si Si O O O Si O O O O O O O Hf O O Hf O O O Hf Hf O Hf O Hf Hf Hf Hf O Hf O O Hf O O O Hf Hf Hf O O O O O O O O O O O O Hf Hf O Hf Hf O O O Hf O O Hf O O O O O Hf O O O O O O Hf O O Hf O O O O Hf O O O Tc O Mo Mo O O Tc O O O O O O O Mo O Mo O O O O O O O O O Mo Mo O O", "tags": "000000101001100110010111001110000001011111110011010100101011101010111111111211222211112211212122112222211112221211221211111121212122122122112222111111111111111111111111111111111", "positions_angstrom": [[5.554, 1.892, 6.134], [6.562, 4.452, 5.625], [10.26, 9.547, 7.571], [0.335, 1.472, 8.69], [4.855, 10.169, 7.498], [3.696, 0.195, 5.157], [9.334, 4.584, 11.838], [0.95, 10.071, 5.244], [1.05, 8.87, 12.479], [6.982, 8.707, 7.599], [5.445, 3.518, 6.428], [7.357, 0.773, 17.933], [1.801, 0.728, 11.833], [2.313, 3.588, 6.061], [0.058, 5.784, 7.836], [3.406, 7.535, 9.418], [7.112, 6.116, 14.978], [0.138, 5.9, 6.222], [1.889, 1.726, 8.293], [5.766, 5.428, 11.464], [4.656, 7.613, 8.403], [2.138, 4.907, 9.755], [0.464, 7.915, 13.607], [8.028, 3.915, 9.644], [2.177, 0.62, 5.617], [10.296, 10.442, 8.899], [6.721, 4.19, 11.921], [1.486, 5.103, 12.226], [8.592, 2.186, 11.621], [8.821, 9.131, 5.54], [3.919, 3.954, 5.97], [5.776, 3.847, 8.018], [0.394, 7.495, 5.872], [2.238, 0.575, 7.226], [6.264, 9.827, 5.358], [5.868, 0.242, 10.861], [7.304, 8.705, 5.985], [3.041, 1.474, 11.125], [1.054, 6.009, 9.127], [1.858, 7.347, 14.311], [8.834, 0.114, 9.541], [6.123, 5.68, 9.896], [2.083, 7.166, 8.577], [2.702, 4.57, 11.286], [7.601, 5.665, 6.068], [6.919, 4.729, 8.822], [8.268, 0.668, 11.033], [6.783, 1.345, 10.149], [7.612, 5.646, 7.69], [8.811, 9.235, 18.978], [9.173, 5.46, 5.621], [9.636, 0.021, 11.888], [2.057, 3.175, 7.609], [10.387, 9.056, 6.028], [0.79, 9.714, 9.968], [5.102, 0.3, 6.014], [1.803, 4.839, 18.726], [5.566, 8.991, 8.364], [0.09, 6.372, 10.375], [0.643, 10.124, 11.547], [8.134, 3.657, 11.26], [7.103, 7.134, 5.531], [4.116, 9.381, 13.773], [1.957, 2.213, 5.195], [10.5, 5.661, 11.85], [1.336, 4.87, 5.711], [5.569, 9.461, 9.884], [3.392, 7.733, 10.924], [2.933, 3.013, 11.576], [10.084, 6.724, 13.005], [2.9, 1.51, 9.509], [7.081, 10.262, 11.875], [9.387, 0.74, 18.694], [8.322, 1.826, 22.223], [4.397, 2.339, 22.171], [1.312, 7.226, 24.31], [8.423, 9.321, 22.35], [10.002, 0.245, 20.618], [8.311, 5.86, 25.786], [10.062, 4.561, 25.415], [4.814, 1.977, 24.313], [4.814, 5.858, 25.782], [0.163, 7.166, 18.692], [6.41, 0.868, 20.551], [7.181, 2.891, 20.847], [10.293, 9.096, 21.693], [6.56, 9.81, 25.412], [6.564, 4.564, 25.413], [1.606, 3.781, 17.518], [5.442, 1.309, 18.72], [6.56, 8.337, 24.02], [1.035, 4.249, 21.939], [1.311, 1.975, 24.315], [6.95, 6.129, 19.742], [1.31, 8.666, 25.836], [8.31, 0.608, 25.79], [2.149, 2.019, 18.321], [10.152, 5.685, 21.602], [10.06, 9.812, 25.413], [3.062, 3.087, 24.029], [10.062, 3.087, 24.027], [8.308, 8.667, 25.832], [4.815, 3.417, 25.84], [1.118, 7.257, 22.227], [1.831, 9.668, 21.838], [4.515, 9.656, 21.875], [8.674, 2.326, 19.63], [4.808, 0.608, 25.785], [10.062, 8.337, 24.023], [3.062, 8.338, 24.023], [1.496, 1.842, 22.183], [8.311, 7.225, 24.308], [3.02, 7.995, 21.344], [5.298, 0.168, 16.801], [4.811, 7.226, 24.309], [3.063, 4.561, 25.415], [8.942, 10.122, 16.565], [1.312, 5.856, 25.784], [6.009, 3.056, 19.223], [6.611, 9.95, 21.916], [4.106, 2.457, 17.43], [1.518, 8.324, 19.762], [3.188, 0.724, 21.678], [3.888, 8.411, 19.454], [8.312, 3.418, 25.84], [0.643, 2.087, 19.54], [10.059, 5.808, 23.828], [4.771, 5.352, 17.52], [8.312, 1.975, 24.315], [2.728, 3.852, 19.708], [1.311, 3.415, 25.843], [3.054, 0.559, 23.829], [8.166, 6.591, 22.202], [3.062, 5.81, 23.829], [10.057, 0.559, 23.83], [10.182, 2.372, 21.309], [4.811, 8.666, 25.836], [6.559, 0.56, 23.829], [2.992, 4.181, 21.729], [3.156, 5.984, 21.089], [1.308, 0.607, 25.787], [6.563, 5.81, 23.825], [6.564, 3.088, 24.026], [3.06, 9.813, 25.413], [6.189, 6.741, 12.394], [6.03, 4.586, 21.544], [3.674, 8.259, 16.637], [0.076, 10.295, 15.719], [6.647, 3.567, 16.557], [7.618, 7.895, 18.896], [6.936, 10.407, 16.17], [4.457, 0.78, 11.476], [8.924, 4.129, 21.336], [5.008, 3.911, 16.682], [5.05, 7.157, 22.157], [2.055, 6.34, 18.13], [0.481, 0.912, 17.277], [6.553, 8.433, 17.681], [4.175, 5.185, 11.602], [10.134, 8.7, 14.764], [6.762, 8.897, 14.922], [2.671, 8.685, 18.144], [4.424, 4.12, 15.125], [3.128, 8.571, 14.863], [0.413, 5.287, 19.571], [7.148, 1.132, 15.062], [3.587, 1.215, 19.734], [9.732, 7.446, 20.513], [10.284, 0.945, 14.602], [1.927, 9.898, 15.239], [0.895, 8.557, 17.355], [6.728, 8.345, 20.572], [4.564, 6.986, 14.694], [6.52, 6.292, 21.491], [6.214, 7.275, 14.185], [8.769, 6.788, 18.006], [2.706, 10.394, 17.915]]}, "structure_after_r2SCAN": {"cell_angstrom": [10.5, 10.5, 31.0], "elements": "O O O O O O O O O O Si O O Si O Si O Si Si Si O O Si O Si Si O O O O O O O O O Si Si Si Si O O O O Si Si Si Si O O O O O O Si O Si Si Si O Si Si O O O Si O O O O O O O Hf O O Hf O O O Hf Hf O Hf O Hf Hf Hf Hf O Hf O O Hf O O O Hf Hf Hf O O O O O O O O O O O O Hf Hf O Hf Hf O O O Hf O O Hf O O O O O Hf O O O O O O Hf O O Hf O O O O Hf O O O Tc O Mo Mo O O Tc O O O O O O O Mo O Mo O O O O O O O O O Mo Mo O O", "tags": "000000101001100110010111001110000001011111110011010100101011101010111111111211222211112211212122112222211112221211221211111121212122122122112222111111111111111111111111111111111", "positions_angstrom": [[5.554, 1.892, 6.134], [6.562, 4.452, 5.625], [10.26, 9.547, 7.571], [0.335, 1.472, 8.69], [4.855, 10.169, 7.498], [3.696, 0.195, 5.157], [9.305, 4.563, 11.835], [0.95, 10.071, 5.244], [1.068, 8.891, 12.538], [6.982, 8.707, 7.599], [5.445, 3.518, 6.428], [7.389, 0.398, 18.059], [1.813, 0.729, 11.839], [2.313, 3.588, 6.061], [0.058, 5.784, 7.836], [3.395, 7.555, 9.407], [7.188, 5.735, 14.879], [0.138, 5.9, 6.222], [1.889, 1.726, 8.293], [5.754, 5.411, 11.455], [4.656, 7.613, 8.403], [2.156, 4.89, 9.73], [0.605, 7.792, 13.573], [8.016, 3.895, 9.644], [2.177, 0.62, 5.617], [10.296, 10.442, 8.899], [6.684, 4.154, 11.915], [1.478, 5.007, 12.194], [8.546, 2.168, 11.631], [8.821, 9.131, 5.54], [3.919, 3.954, 5.97], [5.776, 3.847, 8.018], [0.394, 7.495, 5.872], [2.238, 0.575, 7.226], [6.264, 9.827, 5.358], [5.875, 0.222, 10.871], [7.304, 8.705, 5.985], [3.06, 1.45, 11.116], [1.063, 5.989, 9.108], [2.011, 7.191, 14.204], [8.834, 0.11, 9.567], [6.143, 5.689, 9.907], [2.075, 7.165, 8.58], [2.717, 4.537, 11.251], [7.601, 5.665, 6.068], [6.919, 4.729, 8.822], [8.309, 0.636, 11.067], [6.766, 1.353, 10.145], [7.612, 5.646, 7.69], [8.768, 8.9, 19.146], [9.173, 5.46, 5.621], [9.662, 0.028, 11.922], [2.057, 3.175, 7.609], [10.387, 9.056, 6.028], [0.771, 9.705, 9.987], [5.102, 0.3, 6.014], [1.684, 4.447, 18.944], [5.566, 8.991, 8.364], [0.105, 6.333, 10.365], [0.663, 10.12, 11.565], [8.104, 3.644, 11.255], [7.103, 7.134, 5.531], [4.315, 9.119, 14.09], [1.957, 2.213, 5.195], [10.509, 5.594, 11.813], [1.336, 4.87, 5.711], [5.616, 9.457, 9.885], [3.377, 7.794, 10.905], [3.002, 2.993, 11.553], [10.154, 6.673, 12.971], [2.9, 1.48, 9.508], [7.096, 10.275, 11.88], [9.384, 0.395, 19.004], [8.184, 1.452, 22.422], [4.314, 1.952, 22.374], [1.194, 6.839, 24.508], [8.297, 8.932, 22.597], [9.874, -0.126, 20.904], [8.194, 5.474, 25.984], [9.945, 4.174, 25.612], [4.697, 1.59, 24.511], [4.697, 5.471, 25.98], [0.075, 6.818, 18.886], [6.337, 0.485, 20.69], [7.066, 2.54, 21.04], [10.174, 8.718, 21.976], [6.443, 9.423, 25.61], [6.447, 4.178, 25.611], [1.507, 3.36, 17.758], [5.406, 0.943, 18.867], [6.443, 7.951, 24.218], [0.885, 3.878, 22.153], [1.194, 1.589, 24.512], [6.828, 5.793, 19.897], [1.193, 8.279, 26.033], [8.192, 0.221, 25.987], [2.096, 1.616, 18.575], [10.029, 5.326, 21.791], [9.942, 9.425, 25.611], [2.945, 2.7, 24.226], [9.945, 2.701, 24.224], [8.191, 8.28, 26.03], [4.698, 3.031, 26.037], [0.987, 6.898, 22.428], [1.73, 9.293, 22.013], [4.426, 9.294, 22.074], [8.611, 1.963, 19.87], [4.691, 0.221, 25.983], [9.945, 7.95, 24.221], [2.944, 7.952, 24.221], [1.416, 1.496, 22.384], [8.194, 6.839, 24.505], [2.914, 7.6, 21.539], [5.248, -0.129, 16.882], [4.694, 6.839, 24.506], [2.946, 4.174, 25.613], [8.978, 9.598, 16.646], [1.195, 5.47, 25.981], [5.986, 2.669, 19.354], [6.512, 9.608, 22.11], [3.978, 2.046, 17.61], [1.464, 7.946, 19.929], [3.09, 0.34, 21.873], [3.836, 7.928, 19.664], [8.195, 3.032, 26.037], [0.567, 1.658, 19.792], [9.942, 5.422, 24.025], [4.524, 4.931, 17.518], [8.195, 1.588, 24.512], [2.602, 3.471, 19.946], [1.194, 3.028, 26.04], [2.937, 0.173, 24.026], [8.05, 6.209, 22.387], [2.944, 5.424, 24.026], [9.94, 0.172, 24.027], [10.066, 2.03, 21.561], [4.694, 8.279, 26.034], [6.442, 0.173, 24.026], [2.852, 3.787, 21.98], [3.005, 5.592, 21.335], [1.191, 0.22, 25.985], [6.446, 5.423, 24.023], [6.447, 2.701, 24.223], [2.943, 9.426, 25.611], [6.172, 6.686, 12.448], [5.923, 4.228, 21.704], [3.652, 7.804, 16.822], [0.102, 9.867, 15.998], [6.255, 3.166, 16.32], [7.544, 7.572, 19.108], [6.9, 10.049, 16.352], [4.463, 0.735, 11.488], [8.797, 3.77, 21.541], [4.64, 3.497, 16.646], [4.938, 6.778, 22.33], [1.948, 5.941, 18.331], [0.478, 0.459, 17.546], [6.478, 8.166, 17.91], [4.162, 5.206, 11.585], [10.324, 8.402, 14.873], [6.843, 8.516, 15.156], [2.646, 8.239, 18.344], [3.812, 3.655, 15.197], [3.235, 8.266, 15.057], [0.294, 4.925, 19.776], [7.244, 0.726, 15.226], [3.557, 0.853, 19.935], [9.635, 7.118, 20.71], [10.442, 0.599, 14.92], [2.042, 9.554, 15.51], [0.847, 8.188, 17.526], [6.656, 8.005, 20.776], [4.629, 6.623, 14.836], [6.416, 5.935, 21.648], [6.253, 6.977, 14.282], [8.674, 6.455, 18.213], [2.722, 9.951, 18.151]]}, "run_times": ["melt and quench of 2 cells with the learned potential PET-MAD, 64 runs (177 atoms): 2,484 to 8,202 s each on 4 vCPUs (AMD EPYC, Intel Xeon).", "r²SCAN relaxation, 128 runs (177 atoms): 149 to 1,150 s each on 16 vCPUs (AMD EPYC, Intel Xeon).", "HSE06 single point, 4 runs (177 atoms): 838 to 1,922 s each on 16 vCPUs (AMD EPYC, Intel Xeon)."]}